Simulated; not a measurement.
{"formula": "Y2Mg3In4", "space_group": "Cmce", "property": "Bader charges", "method": {"name": "r²SCAN, with Bader's analysis of the density", "program": "our DFT code", "known_error": "In our tests on over 100 crystals, our DFT code's and VASP's mean charges of an element differed by 0.01 e in the median, and by about 0.3 e at most, in perchlorates, where our DFT code's match a calculation with all the electrons."}, "notes": ["Sites are numbered by element in the order of the structure's list, and are given only where an element's atoms differ by 0.05 e or more.", "A Bader charge is not an oxidation state: in a salt it's usually smaller, and in an alloy it also counts how the atoms share the space.", "Our own script averages the atoms' charges, and gives any maximum of the density on a bond between two like atoms of a non-metal or metalloid to those atoms.", "Electrons between the atoms, as in an electride, count as an atom's unless the density has a maximum there."], "structure": {"cell": {"a": 6.333, "b": 16.954, "c": 8.226}, "sites": [["Y", "8f", 0, 0.0997, 0.3976], ["Mg", "4a", 0, 0, 0], ["Mg", "8e", 0.25, 0.2641, 0.25], ["In", "8e", 0.25, 0.4371, 0.25], ["In", "8f", 0, 0.1697, 0.0222]], "relaxed_in": "r²SCAN", "starting_structure": "a calculated one from the Alexandria database"}, "values": {"mean_charges_e": {"Y": 1.48, "Mg": 1.39, "In": -1.78}, "charges_of_unlike_sites_e": {"Mg1": 1.46, "Mg2": 1.35, "In1": -1.51, "In2": -2.06}, "mean_basin_volumes_Å3": {"Y": 19.8, "Mg": 8.1, "In": 39.2}}, "ground_state": {"method": "r²SCAN", "program": "our DFT code", "energy_above_hull_meV_per_atom": 95, "magnetic_order": "none"}, "run_times": {"this_property": ["Our DFT code, r²SCAN single point with Bader charges (18 atoms, 216 k-points): 30 s on 16 vCPUs (Intel Xeon)."]}}